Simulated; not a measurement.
{"formula": "RbLiThO3", "space_group": "Cmcm", "property": "relaxed structure and formation energy", "method": {"name": "r²SCAN", "program": "our DFT code", "known_error": "On oxides and halides in our tests, it missed measured formation enthalpies by 0.07 eV per atom and volumes by 1% on average. Its competing phases and elements may have used any of our builds. Put on one zero, their energies agreed within 0.13 meV per atom in nine of ten, but about one magnetic run in fifty ended in another state."}, "notes": ["A learned potential took the relaxation's first steps, and DFT finished it. No distortion of lower symmetry was looked for, except any that an order of spins or orbitals brings, so the crystal may be unstable against one.", "The values with spin–orbit coupling rest on a further run, with no atom moved. All the others leave it out. In our tests on ThN and ThTe, the coupling raised the formation energy by 0.01 eV per atom in our DFT code, but by 0.06 and 0.03 in VASP.", "The hull is built from a list of measured and predicted phases of these elements, in the same method. Most of those were relaxed by a learned potential and then loosely by DFT, which in a few left the potential's cell as it was.", "In our tests the cohesive energies of Th to Cm missed by up to 1 eV per atom.", "A label such as O1 counts that element's sites, in the structure's order.", "The formation energy is relative to bcc Rb, bcc Li, fcc Th and O₂ molecules.", "Our list of phases has no other structure of this formula, so none was compared.", "Thorium has no stable isotope, so this crystal is radioactive.", "The gap in r²SCAN is typically 20 to 30% too narrow, by our tests.", "With spin–orbit coupling a gap in r²SCAN is usually too narrow, so it needn't be nearer the real one than the gap without."], "structure": {"cell": {"a": 3.674, "b": 12.305, "c": 9.233}, "sites": [["Rb", "4c", 0, 0.2645, 0.25], ["Li", "4c", 0, 0.5443, 0.25], ["Th", "4a", 0, 0, 0], ["O", "4c", 0, 0.9629, 0.25], ["O", "8f", 0, 0.3937, 0.5614]], "relaxed_in": "r²SCAN", "before_relaxation": {"source": "a calculated one from the Alexandria database", "space_group": "Cmcm", "cell": {"a": 3.692, "b": 12.567, "c": 9.282}, "sites": [["Rb", "4c", 0, 0.2656, 0.25], ["Li", "4c", 0, 0.5437, 0.25], ["Th", "4a", 0, 0, 0], ["O", "4c", 0, 0.9636, 0.25], ["O", "8f", 0, 0.3951, 0.5593]]}}, "values": {"formation_energy_eV_per_atom": -2.873, "energy_above_hull_meV_per_atom": 44, "cohesive_energy_eV_per_atom": 5.67, "band_gap_eV": 4.4, "gap_is_direct": false, "least_direct_gap_eV": 4.59, "density_g_per_cm3": 5.93, "volume_Å3_per_atom": 17.39, "magnetic_order": "none", "formation_energy_with_spin_orbit_eV_per_atom": -2.874, "band_gap_with_spin_orbit_eV": 4.15, "least_direct_gap_with_spin_orbit_eV": 4.32, "dimensions_of_bonding": 3, "is_polar": false, "nearest_neighbours_Å": {"Li–O": 1.9, "Th–O": 2.33, "Rb–O": 3.06}, "neighbours": {"Rb": "8 O (2 at 3.06, 4 at 3.19 and 2 at 3.29 Å) and 2 Li at 3.27 Å [1 more O at 3.71 Å]", "Li": "4 O (2 at 1.90 and 2 at 2.09 Å) [LiO₄, with angles of 101, 123 and 133°]", "Th": "6 O (4 at 2.33 and 2 at 2.35 Å) [ThO₆ octahedron, angles 76 to 104°]", "O1": "2 Li at 2.09 Å (123° apart), 2 Th at 2.35 Å and 2 Rb at 3.06 Å", "O2": "1 Li at 1.90 Å, 2 Th at 2.33 Å and 3 Rb (2 at 3.19 and 1 at 3.29 Å)"}, "shortest_distances_of_other_pairs_Å": {"Li–Th": 3.0, "Rb–Rb": 3.67, "Li–Li": 3.67, "Th–Th": 3.67, "Rb–Th": 3.99}, "lowest_mixture_of_other_formulas": [{"formula": "Rb2ThO3", "space_group": "C2/m", "share_of_atoms": 0.5, "formation_energy_eV_per_atom": -2.747, "structure_is_by_analogy": true}, {"formula": "Li2O", "space_group": "Fm-3m", "share_of_atoms": 0.25, "formation_energy_eV_per_atom": -1.982, "structure_is_from": "the Materials Project"}, {"formula": "ThO2", "space_group": "Fm-3m", "share_of_atoms": 0.25, "formation_energy_eV_per_atom": -4.194, "structure_is_from": "the Materials Project"}], "energy_above_that_mixture_meV_per_atom": 44}, "notes_on_the_results": {"notes": ["Through its 4 O, Li shares edges with 4 Th, and corners with 2 Li (Li–O–Li 123°). Through its 6 O, Th shares edges with 4 Li and 2 Th, and corners with 2 Th (Th–O–Th 158°). That count leaves out Rb.", "No moments survive from a start with parallel spins.", "The band gap is indirect, from the zone-boundary point k = (0.5, 0.5, 0) to Γ. The least direct gap lies at Γ. Here k is in the reciprocal axes of the conventional cell."]}, "run_times": {"relaxation_and_ground_state": ["The learned potential PET-MAD, first guess at the structure, which DFT may not use (12 atoms): 12 s on 4 vCPUs (AMD EPYC).", "Our DFT code, r²SCAN single point, 3 runs (12 atoms): from 10 s (48 k-points) to 27 s (180 k-points) on 4 vCPUs (Intel Xeon), summing to 53 s.", "Our DFT code, r²SCAN relaxation (12 atoms, 40 k-points, 7 steps): 44 s on 4 vCPUs (Intel Xeon).", "Our DFT code, r²SCAN single point with band energies, 2 runs (12 atoms, 40 k-points): 16 s (bands at 16 k-points) and 19 s (bands at 83 k-points) on 4 vCPUs (Intel Xeon).", "Our DFT code, r²SCAN+SOC single point with band energies, 2 runs (12 atoms, 48 k-points): 11 s (bands at 11 k-points) and 11 s (with a search for the band edges over many further k-points) on 16 vCPUs (Intel Xeon).", "Together these used 15 vCPU-minutes."]}}